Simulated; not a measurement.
{"formula": "ScGaAl2O6", "space_group": "C2/c", "property": "orbital make-up of the electronic states", "method": {"name": "r²SCAN, with Löwdin's projections of the states", "program": "our DFT code", "known_error": "In our tests on 61 crystals, our DFT code and VASP agreed within 0.05 eV on a centre and 1 point on a share nine times in ten, but another choice of orbitals often changes a share by 10 to 60% of itself, and typically moves a centre by 0.1 eV, or by 0.3 for an early metal's d and 0.7 for a metal's p."}, "notes": ["Our DFT code projects the states on free atoms' orbitals, made orthogonal by Löwdin's method, and our own script averages over energy, so counts and shares are approximate.", "A shell's centre is the mean energy of the middle 80% of its filled states, over all its element's atoms, and its marks are the means around their 10% and 90% points. Its count includes its share of the bonds, so a formally empty shell has one too.", "What a shell has below the lowest energy that is counted, as in the 2s bands of N, O and F, is left out, so its count can be short.", "Energies are from the valence-band top, and states are counted down to −12 eV, or −17 for Ga 4s. A shell may have gaps between its marks, so its centre is a mean and needn't be a level. Weight in a distant band can pull a mark far out, and the centre too.", "The shares of the highest filled and the lowest empty state are means over any states that are degenerate with them. Those within 0.3 eV can differ, since a flatter band nearby can outweigh that state.", "The rest of the states lies in shells that aren't named, such as most elements' outer s, or in no orbital, as between the atoms. At the lowest empty state it is so large that the named shells are a poor description. Most metals' empty p shells aren't projected on, so their neighbours' counts and shares take in part of that weight.", "The d shell of Sc is wide enough to take in part of the neighbours' states, so its weight in the filled states can be too high.", "The remaining notes are on the crystal's structure and ground state.", "The gap in r²SCAN is typically 20 to 30% too narrow, by our tests."], "values": {"filled_shells": {"Sc 3d": {"electrons_per_atom": 1.1, "centre_eV": -2.87, "lower_mark_eV": -5.1, "upper_mark_eV": -1.3}, "Ga 4s": {"electrons_per_atom": 0.5, "centre_eV": -5.95, "lower_mark_eV": -6.4, "upper_mark_eV": -3.9}, "Ga 4p": {"electrons_per_atom": 0.7, "centre_eV": -3.83, "lower_mark_eV": -5.1, "upper_mark_eV": -2.2}, "Al 3p": {"electrons_per_atom": 0.7, "centre_eV": -3.5, "lower_mark_eV": -5.1, "upper_mark_eV": -1.8}, "O 2p": {"electrons_per_atom": 5.1, "centre_eV": -2.46, "lower_mark_eV": -4.9, "upper_mark_eV": -0.7}}, "shares_within_0.3_eV_of_the_valence_band_top_percent": {"O 2p": 97, "Sc 3d": 1, "Al 3p": 1, "the rest": 2}, "shares_within_0.3_eV_of_the_conduction_band_bottom_percent": {"Sc 3d": 76, "Ga 4s": 8, "O 2p": 6, "Al 3p": 1, "the rest": 8}, "shares_of_the_highest_filled_state_percent": {"O 2p": 98, "Al 3p": 1, "the rest": 1}, "shares_of_the_lowest_empty_state_percent": {"Ga 4s": 21, "Sc 3d": 13, "O 2p": 5, "Al 3p": 1, "the rest": 60}}, "structure": {"cell": {"a": 9.406, "b": 8.906, "c": 5.142, "beta": 99.63}, "sites": [["Sc", "4e", 0, 0.0984, 0.25], ["Ga", "4e", 0, 0.7178, 0.25], ["Al", "8f", 0.19, 0.4106, 0.2968], ["O", "8f", 0.1105, 0.2637, 0.0979], ["O", "8f", 0.1184, 0.0947, 0.6336], ["O", "8f", 0.1367, 0.4226, 0.6148]], "relaxed_in": "r²SCAN", "starting_structure": "a calculated one from the Alexandria database"}, "ground_state": {"method": "r²SCAN", "program": "our DFT code", "energy_above_hull_meV_per_atom": 64, "magnetic_order": "none"}, "run_times": {"this_property": ["Our DFT code, r²SCAN single point with density of states (20 atoms, 80 k-points, 891-point k-mesh for the density of states): 31 s on 16 vCPUs (AMD EPYC)."]}}